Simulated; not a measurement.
{"formula": "Cs3Ag2HgF9", "space_group": "P-3m1", "property": "magnetic ground state among collinear orders", "method": {"name": "r²SCAN", "program": "dft", "known_error": "On oxides and halides that come out as metals without a U in our tests, it told rightly whether a magnet has a net moment or is an antiferromagnet in 25 of 44, and gave moments to 32 of 38 that have no magnetic order. Its competing phases and elements may have used any of our builds. Put on one zero, their energies agreed within 0.13 meV per atom in nine of ten, but about one magnetic run in fifty ended in another state."}, "notes": ["The moments are spins alone, and a site's is that within a sphere whose radius is about 0.4 of its atom's shortest bond.", "A label such as F1 counts that element's sites, in the structure's order.", "The values with spin–orbit coupling rest on a further run, with no atom moved and the spins started along c. All the others leave it out.", "Without a U, r²SCAN can turn an insulating oxide or halide with moments into a metal.", "r²SCAN can give a metal moments that are too large, or that the real one lacks, and can choose the wrong order."], "caution": "Some of these results are doubtful; see the notes after them.", "values": {"magnetic_order": "antiferromagnetic", "kind_of_order_is_decided_in_this_method": true, "net_moment_μB_per_formula_unit": 0.0, "site_moments_μB": {"Ag": [0.39, -0.39], "F1": [0.13, -0.13, 0.0], "F2": [0.04, -0.04]}, "with_spin_orbit": {"sizes_of_spin_moments_μB": {"Ag": 0.39}}, "without_it_on_the_same_k_points": {"sizes_of_spin_moments_μB": {"Ag": 0.4}}, "list_of_orders": [{"order": "the ground state's order (spins opposed in 1/3 of the Ag–Ag pairs at 4.41 Å and 1/3 at 6.42 Å)", "energy_meV_per_magnetic_atom": -10.8}, {"order": "spins opposed in 1/3 of the Ag–Ag pairs at 4.41 Å and 2/3 at 6.42 Å", "energy_meV_per_magnetic_atom": -9.4}, {"order": "spins opposed in none of the Ag–Ag pairs at 4.41 Å and all at 6.42 Å (0.2 μB on Ag)", "energy_meV_per_magnetic_atom": -6.3}, {"order": "no moments", "energy_meV_per_magnetic_atom": 0}]}, "structure": {"cell": {"a": 6.329, "c": 7.761}, "sites": [["Cs", "1a", 0, 0, 0], ["Cs", "2d", "1/3", "2/3", 0.334], ["Ag", "2d", "1/3", "2/3", 0.8407], ["Hg", "1b", 0, 0, 0.5], ["F", "3e", 0.5, 0, 0], ["F", "6i", 0.1689, 0.8311, 0.6719]], "relaxed_in": "r²SCAN", "starting_structure": "a calculated one from the Alexandria database"}, "ground_state": {"method": "r²SCAN", "program": "dft", "energy_above_hull_meV_per_atom": 14}, "notes_on_the_results": {"notes": ["By their coarse meshes of k-points, the list's energies can be several meV off.", "Spins are opposed in 1/3 of the Ag–Ag pairs at 4.41 Å and in 2/3 at 6.33 Å. The spins form (100) layers 1.8 to 3.7 Å apart, two up and two down. The pairs that F bridges at over 140° are Ag–F–Ag at 4.41 Å (180°), 1/3 opposed.", "This is the lowest state found from ten collinear starts. The list's distances and energies, per Ag, are from rougher runs with fewer k-points, on the structure relaxed from parallel spins. With the two compared states relaxed and with the full k-points, this state lies 19.8 meV per Ag below the state without moments. The list leaves out further states, from +2.4 up.", "In its magnetic order, a distortion strains the crystal by up to 0.8% and shifts atoms by up to 0.04 Å, which is averaged out in the structure that is given. Before that averaging, Ag has 6 F (2 at 2.18, 2 at 2.22 and 2 at 2.25 Å)."]}}